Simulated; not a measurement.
{"material": "amorphous SiO₂/largely crystalline HfO₂ with an oxide layer of 50% Ce and 50% Zr", "family": "dipole layers between amorphous silica and largely crystalline hafnia", "design": {"dopant": "Ce", "codopant": "Zr", "share": 50}, "added_cations_1e14_per_cm2": {"Ce": 3.63, "Zr": 3.63}, "method": "Learned potentials made this structure. NEP89 quenched the two films, and PET-MAD relaxed them, and then, with every mass set to 25 u, melted the middle of the stack at 5000 K, held it at 3200 K for 4.5 ps, cooled it to 1400 K in 9 ps and then to 100 K, and relaxed it. r²SCAN at 500 eV (PAW, Γ point, dipole correction) then relaxed it for up to 12 steps, towards 0.12 eV/Å. Atoms tagged 0 stayed where the potentials put them, and those tagged 2 moved as one body. The undoped stacks' and crystalline oxides' values were calculated beforehand in the DFT code, with the same PAW files. A threshold shift is the vacuum step of a blank, which is the same stack with a layer of HfO₂, less this stack's.", "check_against_measurements": "This method missed its check: for six elements, differences between mean shifts were 0.32 V off, where 0.25 was allowed and predicting no change gives 0.44. That supports a large change's direction, and not its size. The other quantities are unchecked. No measured shift was compared for Ce. No measured shift was compared for Zr.", "limits": "There is no silicon channel, gate metal or fixed charge, and the layer was put at the interface by hand. The potentials have no explicit long-range electrostatics. PET-MAD's energies favour large dipoles more than r²SCAN's do, so it probably exaggerates differences between layers. The slab's free faces can set its gap. The melt's height is fixed by an assumed volume for each oxide, which the added thickness mostly repeats.", "note": "This is one small glass. Its step scatters from glass to glass by 0.6 to 1.2 V, depending on the layer, so only the mean of many is a prediction. A state's shares are as the DFT code divides it among the atoms, and another division would give other shares.", "zero_of_the_shifts": "The blank only adds HfO₂ to HfO₂, which should shift nothing, yet its vacuum step lies 0.26 ± 0.05 V from that of the stack with no layer, for an unknown cause. So the zero of these shifts is unsure by about that much, and those from the blank were mostly more negative than the measured ones.", "threshold_shift_of_all_cells_V": {"mean": -0.404, "standard_error": 0.06, "cells": 124, "mean_from_the_stack_with_no_layer": -0.144}, "r2SCAN": {"vacuum_step_hafnia_less_silica_eV": -1.112, "slab_gap_eV": 1.711, "highest_filled_state_shares": {"O": 0.92, "Si": 0.0, "Hf": 0.06, "Zr": 0.01, "Ce": 0.01}, "lowest_empty_state_shares": {"O": 0.04, "Si": 0.0, "Hf": 0.0, "Zr": 0.0, "Ce": 0.96}, "threshold_shift_V": -0.749, "largest_force_left_eV_per_angstrom": 0.057, "dopants": {"Ce": {"effective_coordination_number": 4.72, "oxygen_bond_angstrom": 2.191, "share_of_its_oxygens_on_Si": 0.3, "share_of_its_oxygens_on_Hf": 0.7}, "Zr": {"effective_coordination_number": 5.15, "oxygen_bond_angstrom": 2.063, "share_of_its_oxygens_on_Si": 0.19, "share_of_its_oxygens_on_Hf": 0.76}}, "Si_O_Si_bridges": 43, "oxygens_on_one_Si": 10, "O_O_bonds": 0}, "structure_from_the_learned_potentials": {"cell_angstrom": [10.5, 10.5, 29.0], "elements": "O O O O Si O Si O O O O O Si O O Si Si Si O Si Si O O O Si O Si O O Si O O O Si O O O O O Si Si O O Si O O O O O Si Si O O O O O O Si Si O Si O O O Si Si O O Si O O Si O Hf Hf O O O O O O O O O O O O Hf O O Hf Hf O O O Hf Hf O O Hf O Hf Hf O Hf Hf Hf Hf O O Hf O Hf O O O O O O O O O O Hf O O O O Hf Hf Hf Hf O O O O Hf O Hf O O Hf O O O O O O O O O O O O O Zr Ce Zr Zr Zr O O Ce O O O Ce Ce", "tags": "010011110010000101000110111100010010000011101100100010111111000110101101212112222211122112221222111211121121112222121111211121222112122222212111111111111111111111111111", "positions_angstrom": [[7.958, 3.794, 7.55], [6.083, 8.513, 9.94], [5.118, 6.359, 5.25], [9.864, 5.05, 5.999], [2.896, 9.764, 9.38], [0.953, 2.857, 9.83], [3.809, 5.033, 10.341], [5.188, 8.951, 14.313], [9.252, 0.925, 7.701], [0.346, 1.408, 5.568], [4.562, 4.057, 11.443], [6.62, 9.999, 7.564], [1.799, 3.466, 8.512], [5.679, 4.941, 7.339], [5.818, 0.955, 5.391], [9.848, 8.111, 12.161], [1.825, 1.175, 6.246], [3.605, 8.912, 14.443], [1.164, 7.209, 6.457], [4.845, 2.131, 5.942], [5.746, 4.946, 5.706], [6.416, 3.516, 9.66], [5.626, 1.861, 11.795], [1.703, 10.051, 6.252], [1.07, 1.288, 10.258], [2.983, 9.995, 13.322], [6.252, 6.928, 10.274], [4.96, 6.054, 9.796], [5.318, 7.782, 7.58], [0.31, 5.913, 7.031], [3.46, 8.271, 5.905], [10.143, 2.391, 14.511], [8.858, 8.914, 8.73], [5.643, 9.071, 8.513], [2.745, 9.127, 10.851], [2.117, 8.838, 8.33], [7.311, 4.863, 5.241], [4.976, 3.59, 5.19], [1.847, 2.175, 7.534], [2.095, 8.552, 6.732], [9.046, 7.365, 9.264], [9.097, 9.49, 11.902], [7.823, 0.402, 10.179], [9.296, 1.217, 6.072], [7.055, 4.022, 12.347], [3.186, 4.064, 9.174], [4.357, 10.012, 8.831], [9.771, 6.56, 8.056], [7.633, 6.569, 9.478], [6.4, 3.652, 8.023], [5.002, 7.804, 5.98], [8.697, 2.614, 5.496], [9.825, 7.332, 10.705], [8.28, 0.032, 5.522], [10.355, 0.334, 9.871], [6.834, 9.968, 12.766], [2.761, 5.794, 11.288], [8.977, 0.018, 9.062], [6.545, 9.814, 14.363], [2.382, 3.479, 13.414], [6.719, 10.214, 5.927], [3.318, 1.574, 5.668], [5.481, 2.404, 7.452], [1.473, 0.811, 11.813], [7.984, 0.162, 11.834], [8.514, 4.124, 6.054], [2.382, 0.774, 9.484], [6.064, 8.851, 5.302], [6.062, 3.328, 11.258], [6.402, 6.817, 11.864], [1.253, 4.799, 7.763], [1.929, 9.72, 12.12], [6.327, 2.393, 21.987], [9.991, 0.628, 17.506], [7.791, 2.391, 23.379], [6.418, 6.552, 15.579], [3.095, 10.166, 18.314], [1.073, 5.894, 21.99], [1.074, 9.398, 21.986], [1.076, 2.397, 21.996], [9.049, 9.407, 21.789], [3.838, 7.647, 23.745], [4.927, 0.664, 20.179], [3.238, 9.458, 15.91], [5.261, 4.346, 20.107], [6.644, 4.139, 23.809], [3.801, 9.408, 21.79], [0.995, 3.635, 14.959], [6.386, 0.78, 15.058], [3.836, 4.145, 23.756], [5.214, 7.642, 22.28], [7.796, 5.89, 23.378], [7.882, 7.522, 19.325], [1.399, 7.646, 23.798], [9.052, 2.394, 21.797], [5.208, 0.644, 22.279], [6.668, 5.917, 19.76], [3.821, 1.548, 14.931], [9.744, 0.677, 19.956], [10.458, 0.647, 22.281], [2.499, 1.992, 18.663], [7.168, 7.84, 17.049], [4.452, 9.273, 19.381], [6.649, 7.642, 23.805], [3.478, 5.809, 19.444], [8.944, 2.664, 19.693], [7.796, 9.395, 23.375], [4.197, 2.507, 19.539], [8.258, 9.842, 17.949], [4.881, 1.758, 17.663], [2.546, 5.894, 23.375], [6.323, 9.393, 21.99], [2.544, 2.395, 23.384], [9.084, 4.146, 23.752], [10.461, 4.087, 20.104], [1.392, 0.644, 23.808], [8.528, 1.308, 16.334], [3.77, 4.701, 17.742], [0.939, 7.728, 15.955], [8.06, 4.57, 19.339], [9.083, 0.643, 23.754], [10.369, 7.667, 20.23], [8.934, 6.88, 16.963], [9.154, 9.194, 19.683], [6.641, 0.644, 23.804], [1.083, 5.523, 14.126], [3.834, 0.647, 23.752], [1.395, 4.148, 23.81], [10.461, 7.646, 22.277], [1.517, 3.732, 18.259], [10.147, 6.406, 15.346], [10.46, 4.143, 22.284], [10.278, 2.524, 18.138], [9.051, 5.896, 21.793], [9.088, 7.648, 23.746], [3.803, 5.891, 21.793], [2.545, 9.398, 23.374], [3.801, 2.399, 21.798], [5.208, 4.14, 22.284], [2.124, 2.923, 16.414], [6.325, 5.89, 21.993], [3.063, 1.095, 16.785], [5.148, 7.404, 20.205], [7.385, 1.857, 18.812], [0.181, 9.291, 18.359], [0.856, 8.619, 12.536], [6.573, 3.539, 15.891], [8.744, 4.896, 14.557], [1.493, 5.813, 18.742], [3.12, 7.464, 13.998], [5.799, 9.333, 17.882], [3.13, 7.729, 18.697], [1.153, 0.298, 16.543], [2.715, 4.012, 19.967], [0.298, 4.824, 16.572], [1.849, 8.731, 17.372], [9.875, 5.983, 18.976], [6.735, 0.785, 17.269], [2.931, 5.613, 13.298], [5.296, 4.933, 16.289], [9.309, 7.23, 13.416], [8.417, 1.508, 12.577], [7.206, 5.929, 13.588], [7.505, 8.984, 15.384], [5.964, 6.225, 17.952], [4.494, 4.988, 14.425], [8.051, 2.558, 14.447], [3.804, 1.928, 13.026]]}, "structure_after_r2SCAN": {"cell_angstrom": [10.5, 10.5, 29.0], "elements": "O O O O Si O Si O O O O O Si O O Si Si Si O Si Si O O O Si O Si O O Si O O O Si O O O O O Si Si O O Si O O O O O Si Si O O O O O O Si Si O Si O O O Si Si O O Si O O Si O Hf Hf O O O O O O O O O O O O Hf O O Hf Hf O O O Hf Hf O O Hf O Hf Hf O Hf Hf Hf Hf O O Hf O Hf O O O O O O O O O O Hf O O O O Hf Hf Hf Hf O O O O Hf O Hf O O Hf O O O O O O O O O O O O O Zr Ce Zr Zr Zr O O Ce O O O Ce Ce", "tags": "010011110010000101000110111100010010000011101100100010111111000110101101212112222211122112221222111211121121112222121111211121222112122222212111111111111111111111111111", "positions_angstrom": [[7.958, 3.794, 7.55], [6.088, 8.516, 9.934], [5.118, 6.359, 5.25], [9.864, 5.05, 5.999], [2.891, 9.771, 9.371], [0.954, 2.87, 9.826], [3.806, 5.05, 10.232], [5.162, 8.904, 14.123], [9.252, 0.925, 7.701], [0.346, 1.408, 5.568], [4.55, 4.123, 11.39], [6.62, 9.999, 7.564], [1.799, 3.466, 8.512], [5.679, 4.941, 7.339], [5.818, 0.955, 5.391], [9.794, 8.103, 12.07], [1.825, 1.175, 6.246], [3.588, 8.854, 14.299], [1.164, 7.209, 6.457], [4.845, 2.131, 5.942], [5.746, 4.946, 5.706], [6.421, 3.554, 9.643], [5.55, 1.85, 11.642], [1.703, 10.051, 6.252], [1.04, 1.296, 10.235], [2.922, 9.996, 13.276], [6.235, 6.92, 10.215], [4.95, 6.067, 9.689], [5.318, 7.782, 7.58], [0.31, 5.913, 7.031], [3.46, 8.271, 5.905], [10.198, 2.299, 14.309], [8.858, 8.914, 8.73], [5.643, 9.071, 8.513], [2.717, 9.139, 10.84], [2.117, 8.838, 8.33], [7.311, 4.863, 5.241], [4.976, 3.59, 5.19], [1.847, 2.175, 7.534], [2.095, 8.552, 6.732], [9.036, 7.361, 9.239], [8.958, 9.407, 11.734], [7.748, 0.414, 10.044], [9.296, 1.217, 6.072], [7.016, 3.942, 12.321], [3.227, 4.017, 9.104], [4.357, 10.012, 8.831], [9.771, 6.56, 8.056], [7.619, 6.571, 9.43], [6.4, 3.652, 8.023], [5.002, 7.804, 5.98], [8.697, 2.614, 5.496], [9.84, 7.273, 10.657], [8.28, 0.032, 5.522], [10.325, 0.341, 9.861], [6.722, 9.993, 12.573], [2.702, 5.806, 11.106], [8.962, 0.014, 9.028], [6.494, 9.799, 14.17], [2.398, 3.452, 13.264], [6.719, 10.214, 5.927], [3.318, 1.574, 5.668], [5.481, 2.404, 7.452], [1.435, 0.823, 11.785], [7.909, 0.137, 11.676], [8.514, 4.124, 6.054], [2.361, 0.776, 9.471], [6.064, 8.851, 5.302], [6.017, 3.33, 11.208], [6.348, 6.76, 11.797], [1.253, 4.799, 7.763], [1.867, 9.729, 12.084], [6.39, 2.392, 21.68], [9.983, 0.593, 17.209], [7.854, 2.39, 23.073], [6.41, 6.543, 15.384], [3.037, 10.158, 18.156], [1.137, 5.893, 21.684], [1.137, 9.397, 21.68], [1.14, 2.396, 21.69], [9.112, 9.406, 21.483], [3.901, 7.646, 23.439], [4.998, 0.67, 19.885], [3.275, 9.371, 15.783], [5.323, 4.337, 19.816], [6.707, 4.138, 23.502], [3.864, 9.407, 21.484], [0.964, 3.621, 14.77], [6.338, 0.762, 14.858], [3.899, 4.144, 23.45], [5.277, 7.641, 21.974], [7.859, 5.889, 23.072], [7.9, 7.519, 19.035], [1.462, 7.645, 23.492], [9.115, 2.393, 21.491], [5.271, 0.643, 21.972], [6.722, 5.908, 19.492], [3.826, 1.514, 14.769], [9.759, 0.67, 19.632], [10.521, 0.646, 21.975], [2.512, 1.996, 18.456], [7.154, 7.855, 16.83], [4.459, 9.281, 19.15], [6.712, 7.64, 23.498], [3.532, 5.802, 19.196], [8.985, 2.66, 19.382], [7.859, 9.394, 23.069], [4.232, 2.522, 19.274], [8.22, 9.842, 17.696], [4.871, 1.744, 17.408], [2.609, 5.893, 23.069], [6.386, 9.392, 21.684], [2.608, 2.394, 23.078], [9.147, 4.144, 23.446], [10.526, 4.071, 19.767], [1.455, 0.643, 23.502], [8.506, 1.274, 16.07], [3.785, 4.625, 17.513], [1.0, 7.66, 15.766], [8.132, 4.595, 19.032], [9.146, 0.642, 23.448], [10.396, 7.668, 19.931], [8.924, 6.888, 16.694], [9.155, 9.191, 19.396], [6.704, 0.643, 23.498], [1.106, 5.511, 13.932], [3.897, 0.646, 23.446], [1.458, 4.147, 23.504], [10.524, 7.646, 21.971], [1.527, 3.726, 18.046], [10.179, 6.405, 15.13], [10.523, 4.142, 21.978], [10.29, 2.482, 17.829], [9.114, 5.895, 21.487], [9.151, 7.647, 23.44], [3.866, 5.89, 21.486], [2.608, 9.397, 23.068], [3.864, 2.398, 21.492], [5.271, 4.139, 21.978], [2.1, 2.887, 16.19], [6.388, 5.888, 21.687], [3.028, 1.072, 16.604], [5.221, 7.42, 19.923], [7.403, 1.9, 18.522], [0.126, 9.232, 18.042], [0.758, 8.673, 12.487], [6.594, 3.549, 15.643], [8.844, 4.812, 14.346], [1.549, 5.828, 18.475], [3.09, 7.441, 13.772], [5.774, 9.337, 17.622], [3.164, 7.723, 18.502], [1.165, 0.24, 16.289], [2.75, 4.032, 19.744], [0.292, 4.82, 16.396], [1.866, 8.684, 17.195], [9.928, 6.004, 18.657], [6.709, 0.778, 17.034], [2.946, 5.571, 13.109], [5.292, 4.892, 16.096], [9.259, 7.23, 13.325], [8.427, 1.463, 12.378], [7.217, 5.873, 13.491], [7.494, 8.969, 15.144], [5.939, 6.209, 17.721], [4.516, 5.013, 14.247], [8.096, 2.517, 14.244], [3.742, 1.842, 12.872]]}, "run_times": ["melt and quench of 2 cells with the learned potential PET-MAD, 64 runs (168 atoms): 3,961 to 6,236 s each on 4 vCPUs (AMD EPYC, Intel Xeon).", "r²SCAN relaxation, 126 runs (168 atoms): 419 to 7,261 s each on 16 vCPUs (AMD EPYC, Intel Xeon).", "HSE06 single point, 4 runs (168 atoms): 572 to 2,660 s each on 16 vCPUs (AMD EPYC, Intel Xeon).", "r²SCAN relaxation, with no result as it passed its time limit: 21,604 s on 16 vCPUs (AMD EPYC)."]}